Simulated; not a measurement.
{"conductor": "Cu (fcc)", "space_group": "Fm-3m (225)", "shape": "a free-standing (111) film", "atoms_in_the_bare_cut's_repeat": "Cu3", "nominal_thickness_nm_at_r²SCAN's_lattice": 0.62, "series": ["The (111) films of Cu (fcc)", "Conductors' bare films of about 0.7 nm in thickness"], "about": "The ballistic conductance counts the channels that are open along the current, with the atoms at rest. It's the most that this perfect periodic structure could pass, with ideal contacts, and isn't a resistivity: a real line conducts far less once it's longer than a mean free path, and roughness can scatter its surface's states most.", "method": "Plane-wave PAW DFT in VASP, in r²SCAN, PBEsol and RPBE, at 450 eV, with the datasets Cu, about 15 Å of vacuum and no dipole correction. The structure is r²SCAN's, and in PBEsol and RPBE it's scaled evenly to that method's own bulk volume, without being relaxed again. The self-consistent run, which gives the work function, has a Gaussian smearing of 0.06 eV, and k-points that span 96 Å or more. In its fixed potential we took the bands and their slopes at 1261 k-points in r²SCAN, on a mesh that is 4 times as fine near the Fermi level. Our own script then continued each level linearly across its cell of that mesh, found the chemical potential at 300 K, and averaged the number of open channels over the electrons' energies. The bulk's values are calculated likewise, along the same direction. The nominal thickness is that of a layer that holds the conductor's atoms at the bulk's mean volume for an atom. The excess energy is at 0 K, over as much of the bulk crystal as its atoms make. 1 fΩ m² is 10⁻¹⁵ Ω m², and one quantum is 77.5 µS.", "structure_found_by": "It's a flat cut through the crystal. It keeps r²SCAN's bulk lattice along its plane, in the shortest repeat. PBEsol relaxed all its atoms, both as cut and from a shaken start with no symmetry. The shaken one ended no lower, to within 4 meV, so r²SCAN then relaxed the other. Longer repeats and other packings weren't searched, so it needn't be the lowest form, and a real film might reconstruct or break up. r²SCAN's relaxation has 0.1 eV of smearing, and k-points that span 40 Å or more. With those it also tried a start with parallel moments and one with mixed signs. No moment of 0.1 μB stayed that lowers the cell by 3 meV, so the final runs start with no spin.", "tests": "Our sums gave free electrons' exact conductance within 1% in one, two and three dimensions, but they can miscount at a node or a small gap, usually upwards, unless the mesh there is very fine. Several metals' bulk conductances are within about 1% of those that a second code, our DFT code, gave by another method, and CoSi's and CuAl2's within 3%. A finer mesh moved most tested bulks' by at most about 1%. In seven films, of Cu, Ru, Mo, NiAl, MoP, CoSi and NbAs, a cutoff of 600 eV, 5 Å more vacuum, denser k-points or a finer mesh for the bands moved r²SCAN's conductance by at most 1.1%, its excess energy by 0.4% and its work function by 0.03 eV (0.7%). ", "lab_check": "The conductance hasn't been checked against measurements. The work functions missed our check, on 24 clean faces of ten elements, in films of 1.5 nm or more, against Derry, Kern and Worth's recommended values (as arXiv:1902.07811 quotes them). On average r²SCAN's were 0.28 eV (5.9%) off, PBEsol's 0.20 eV (4.2%) and RPBE's 0.41 eV (8.7%), mostly too low, where our mark was 5%. Their changes between faces were 38 to 43% off, against a mark of 35%, though about 89% had the right sign.", "results": {"r²SCAN": {"ballistic_conductance_along": {"[10-1]": {"in_quanta_of_2e2_over_h_per_nm_of_width": 10.5, "per_area_of_the_cross_section_per_fOhm_m2": 1.31, "the_bulk's_per_fOhm_m2": 1.17, "over_the_bulk's": 1.11, "quanta_with_the_chemical_potential_shifted_by_eV": {"-0.2": 9.85, "-0.1": 10.2, "+0.1": 10.4, "+0.2": 10.5}, "conductivity_over_the_bulk's_if_all_states_had_one_lifetime": 1.03}, "[1-21]": {"in_quanta_of_2e2_over_h_per_nm_of_width": 9.59, "per_area_of_the_cross_section_per_fOhm_m2": 1.2, "the_bulk's_per_fOhm_m2": 1.13, "over_the_bulk's": 1.06, "quanta_with_the_chemical_potential_shifted_by_eV": {"-0.2": 9.07, "-0.1": 9.36, "+0.1": 9.63, "+0.2": 9.69}, "conductivity_over_the_bulk's_if_all_states_had_one_lifetime": 1.03}}, "density_of_states_at_the_chemical_potential_per_eV_and_atom_of_the_conductor": 0.356, "the_bulk's_density_of_states": 0.282, "work_function_eV": 4.78, "excess_energy_eV_per_atom": 0.355, "excess_energy_per_nominal_surface_J_m2": 1.54}, "PBEsol": {"lengths_scaled_by": 0.9966, "ballistic_conductance_along": {"[10-1]": {"in_quanta_of_2e2_over_h_per_nm_of_width": 10.5, "per_area_of_the_cross_section_per_fOhm_m2": 1.32, "the_bulk's_per_fOhm_m2": 1.18, "over_the_bulk's": 1.12, "quanta_with_the_chemical_potential_shifted_by_eV": {"-0.2": 9.89, "-0.1": 10.3, "+0.1": 10.5, "+0.2": 10.5}, "conductivity_over_the_bulk's_if_all_states_had_one_lifetime": 1.04}, "[1-21]": {"in_quanta_of_2e2_over_h_per_nm_of_width": 9.67, "per_area_of_the_cross_section_per_fOhm_m2": 1.21, "the_bulk's_per_fOhm_m2": 1.14, "over_the_bulk's": 1.07, "quanta_with_the_chemical_potential_shifted_by_eV": {"-0.2": 9.1, "-0.1": 9.46, "+0.1": 9.71, "+0.2": 9.76}, "conductivity_over_the_bulk's_if_all_states_had_one_lifetime": 1.04}}, "density_of_states_at_the_chemical_potential_per_eV_and_atom_of_the_conductor": 0.369, "the_bulk's_density_of_states": 0.295, "work_function_eV": 4.88, "excess_energy_eV_per_atom": 0.369, "excess_energy_per_nominal_surface_J_m2": 1.61}, "RPBE": {"lengths_scaled_by": 1.0272, "ballistic_conductance_along": {"[10-1]": {"in_quanta_of_2e2_over_h_per_nm_of_width": 10.0, "per_area_of_the_cross_section_per_fOhm_m2": 1.22, "the_bulk's_per_fOhm_m2": 1.12, "over_the_bulk's": 1.09, "quanta_with_the_chemical_potential_shifted_by_eV": {"-0.2": 9.52, "-0.1": 9.77, "+0.1": 10.2, "+0.2": 10.2}, "conductivity_over_the_bulk's_if_all_states_had_one_lifetime": 1.04}, "[1-21]": {"in_quanta_of_2e2_over_h_per_nm_of_width": 9.23, "per_area_of_the_cross_section_per_fOhm_m2": 1.12, "the_bulk's_per_fOhm_m2": 1.07, "over_the_bulk's": 1.05, "quanta_with_the_chemical_potential_shifted_by_eV": {"-0.2": 8.81, "-0.1": 9.03, "+0.1": 9.39, "+0.2": 9.43}, "conductivity_over_the_bulk's_if_all_states_had_one_lifetime": 1.04}}, "density_of_states_at_the_chemical_potential_per_eV_and_atom_of_the_conductor": 0.354, "the_bulk's_density_of_states": 0.309, "work_function_eV": 4.53, "excess_energy_eV_per_atom": 0.265, "excess_energy_per_nominal_surface_J_m2": 1.09}}, "agreement_on_the_conductance_per_area": {"[10-1]": {"range_across_methods_as_percent_of_their_mean": 8, "it_is": "above the bulk's in every method"}, "[1-21]": {"range_across_methods_as_percent_of_their_mean": 8, "it_is": "above the bulk's in every method"}}, "inside_the_film": {"about": "In r²SCAN. The shares of the conductance along [10-1] weigh each state by its projections on the atoms' spheres, which favour d orbitals.", "layers": 3, "spacings_of_the_top_layers_in_the_bulk_and_here_A": [[2.064, 2.038], [2.064, 2.038]], "percent_of_the_conductance_by_layer_from_the_top": [["Cu", 34.9], ["Cu", 30.2], ["Cu", 34.9]]}, "structure_in_r²SCAN": {"repeat_A": [[2.5284, 0.0, 0.0], [1.2642, 2.1896, 0.0]], "currents'_directions": {"[10-1]": [1.0, 0.0, 0.0], "[1-21]": [0.0, -1.0, 0.0]}, "atoms_A": [["Cu", 2.528, 1.46, 7.512], ["Cu", 1.264, 0.73, 9.55], ["Cu", 0.0, 0.0, 11.588]]}, "run_times": ["r²SCAN relaxation of a bulk crystal, in VASP (1 atoms): 18 s on 16 vCPUs (AMD EPYC).", "r²SCAN bands of a bulk crystal, in VASP (1 atoms): 175 s on 16 vCPUs (AMD EPYC).", "PBEsol relaxation of a bulk crystal, in VASP, 2 runs (1 atoms): 5 to 10 s each on 16 vCPUs (AMD EPYC).", "PBEsol bands of a bulk crystal, in VASP (1 atoms): 83 s on 16 vCPUs (AMD EPYC).", "RPBE relaxation of a bulk crystal, in VASP, 2 runs (1 atoms): 6 to 14 s each on 16 vCPUs (AMD EPYC).", "RPBE bands of a bulk crystal, in VASP (1 atoms): 78 s on 16 vCPUs (AMD EPYC).", "PBEsol relaxation of a film, in VASP, 2 runs (3 atoms): 18 to 72 s each on 16 vCPUs (AMD EPYC).", "r²SCAN relaxation of a film, in VASP (3 atoms): 55 s on 16 vCPUs (AMD EPYC).", "r²SCAN single point of a film, in VASP, 2 runs (3 atoms): 50 to 82 s each on 16 vCPUs (AMD EPYC, Intel Xeon).", "r²SCAN bands of a film, in VASP (3 atoms): 885 s on 16 vCPUs (AMD EPYC).", "r²SCAN single point of a bulk crystal, in VASP (1 atoms): 161 s on 16 vCPUs (AMD EPYC).", "PBEsol bands of a film, in VASP (3 atoms): 287 s on 16 vCPUs (AMD EPYC).", "PBEsol single point of a bulk crystal, in VASP (1 atoms): 61 s on 16 vCPUs (AMD EPYC).", "RPBE bands of a film, in VASP (3 atoms): 272 s on 16 vCPUs (AMD EPYC).", "RPBE single point of a bulk crystal, in VASP (1 atoms): 91 s on 16 vCPUs (AMD EPYC)."]}